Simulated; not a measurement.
{"formula": "CsKTl2Cl8", "space_group": "I-4", "property": "electric field gradients and quadrupole couplings", "method": {"name": "r²SCAN+rVV10", "program": "dft", "known_error": "In our tests on 74 crystals, 83 quadrupole couplings of various elements lay typically 10% from the measured ones, and within 25% four times in five, though small ones can be far off."}, "notes": ["The gradients are for atoms at rest. Vzz is the tensor's principal value of largest size. A coupling is the size of eQVzz/h, for the isotope's tabulated quadrupole moment Q (Stone, IAEA, INDC(NDS)-0833, 2021). A site's number counts its element's sites in the structure's order.", "Spin–orbit coupling is left out, which can move the gradients at and beside Tl. In our tests it moved some heavy elements' by next to nothing, and Bi's in Bi₂Se₃ by over half.", "We haven't compared a gradient at Tl1 and Tl2 with measurement, so the known error doesn't cover it.", "The remaining notes are on the crystal's structure and ground state.", "The gap of a halide in r²SCAN+rVV10 is typically 25 to 35% too narrow, by our tests."], "values": {"sites": {"Cs": {"Vzz_1e21_V_per_m2": 0.056, "asymmetry": 0.0, "isotope": "133Cs", "quadrupole_coupling_size_MHz": 0.0046, "highest_NQR_line_MHz": 0.001}, "K": {"Vzz_1e21_V_per_m2": 0.169, "asymmetry": 0.0, "isotope": "39K", "quadrupole_coupling_size_MHz": 0.246, "highest_NQR_line_MHz": 0.123}, "Tl1": {"Vzz_1e21_V_per_m2": 1.18, "asymmetry": 0.0}, "Tl2": {"Vzz_1e21_V_per_m2": 10.1, "asymmetry": 0.0}, "Cl1": {"Vzz_1e21_V_per_m2": 20.8, "asymmetry": 0.03, "Vzz_axis": "towards a neighbouring Tl", "isotope": "35Cl", "quadrupole_coupling_size_MHz": 41.1, "highest_NQR_line_MHz": 20.6}, "Cl2": {"Vzz_1e21_V_per_m2": 20.5, "asymmetry": 0.08, "Vzz_axis": "towards a neighbouring Tl", "isotope": "35Cl", "quadrupole_coupling_size_MHz": 40.5, "highest_NQR_line_MHz": 20.3}}}, "structure": {"cell": {"a": 7.12, "c": 15.314}, "sites": [["Cs", "2a", 0, 0, 0], ["K", "2c", 0, 0.5, 0.25], ["Tl", "2b", 0, 0, 0.5], ["Tl", "2d", 0, 0.5, 0.75], ["Cl", "8g", 0.1553, 0.2374, 0.4084], ["Cl", "8g", 0.1797, 0.733, 0.8337]], "relaxed_in": "r²SCAN+rVV10", "starting_structure": "a calculated one from the Alexandria database"}, "ground_state": {"method": "r²SCAN+rVV10", "program": "dft", "energy_above_hull_meV_per_atom": 32, "magnetic_order": "none"}, "notes_on_the_results": {"notes": ["By Löwdin's projections, Cl1's p orbital along the axis of Vzz holds 1.59 electrons, and the two across it 1.92 each on average; Cl2's p orbital along the axis of Vzz holds 1.59 electrons, and the two across it 1.92 each on average. These counts move charge from anions to cations, so they compare only between sites with like neighbours, and to about 0.03 electron. In our tests such counts followed large changes of a gradient, but not always those of about 10%."]}, "run_times": {"this_property": ["r²SCAN+rVV10 single point with electric field gradients (12 atoms, 128 k-points): 28 s on 4 vCPUs (AMD EPYC).", "r²SCAN+rVV10 single point (12 atoms, 128 k-points): 28 s on 4 vCPUs (AMD EPYC).", "Together these used 3.7 vCPU-minutes."]}}